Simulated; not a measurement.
{"formula": "Hf2MoCo3", "space_group": "P6_3/mmc", "property": "magnetocrystalline anisotropy and orbital moments", "method": {"name": "r²SCAN with spin–orbit coupling, in the projected form, by second variation, summed by tetrahedra, without the spins' canting", "program": "dft", "known_error": "On 20 ferromagnetic metals in our tests, given their measured structures and orders, it had the measured easy direction for 16 and the anisotropy constant within a factor of two for 10, but another order can reverse its sign. r²SCAN has no unique form for spins that can tilt. On 60 random magnets with small cells, in the DFT code but with smearing, older PAW data and coarser k-meshes, the spin–orbit part in its multicollinear form, which we trust less, differed from the projected form's by a median of 21%, and had the other sign for 6."}, "notes": ["In the calculated order, spins are parallel out to 2.42 Å, and opposed in 2/3 of the Co–Co pairs at 2.61 Å. The real crystal's pattern can be another.", "With so heavy an element, second variation can be a third off a self-consistent result.", "The anisotropy is for 0 K, and includes the dipolar energy. We haven't tested the orbital moments against measurements.", "The remaining notes are on the crystal's structure and ground state.", "r²SCAN puts the magnetic metals Cr, Fe and Co too low in energy beside many of their compounds, so one that has been made can seem unstable, most of all where that element is among its competing phases.", "r²SCAN can give a metal moments that are too large, or that the real one lacks, and can choose the wrong order."], "caution": "The crystal's structure or ground state is in some doubt; see the notes after the results.", "values": {"anisotropy_constant_MJ_per_m3": 0.35, "anisotropy_energy_meV_per_magnetic_atom": 0.065, "easy_axis": "[120]", "hard_axis": "a", "direction_is_clear_of_the_k_point_error": true, "orbital_moments_μB": {"spins along [120]": {"Hf": -0.012, "Mo": -0.004, "Co": 0.083}, "spins along c": {"Hf": -0.008, "Mo": -0.005, "Co": 0.085}}}, "structure": {"cell": {"a": 5.033, "c": 8.07}, "sites": [["Hf", "4f", "1/3", "2/3", 0.0609], ["Mo", "2a", 0, 0, 0], ["Co", "6h", 0.8272, 0.6544, 0.25]], "relaxed_in": "r²SCAN", "starting_structure": "a calculated one, made by putting other elements into a structure from the Materials Project or the Crystallography Open Database and relaxing it with the learned potential PET-OMat"}, "ground_state": {"method": "r²SCAN", "program": "dft", "energy_above_hull_meV_per_atom": 95, "magnetic_order": "antiferromagnetic", "kind_of_order_is_decided_in_this_method": false}, "notes_on_the_results": {"notes": ["Spin–orbit coupling is added to the collinear state by second variation. In r²SCAN the spin moments within atomic spheres are Hf ±0.03; Mo ±0.08; Co ±1.48 and ±1.34 μB.", "The easiest direction is [120]. Spins along c cost 0.065 meV per magnetic atom more, and along a, the hardest, 0.178. The barrier between the first two is K = 0.351 MJ/m³, to within about 0.070 from the k-points and how they are summed. The order has less symmetry than the crystal, and this is for the domain whose spins are reversed by the shortest step along [110] and kept by that along a.", "In meV per magnetic atom, the energy along c less that along [120] is made of +0.092 from spin–orbit coupling in second variation with smearing, −0.026 from removing the smearing and −0.002 from the dipolar fields between the atoms (without a sample's shape). Half the change in each element's spin–orbit energy is Hf +0.025, Mo +0.105, Co −0.042. That splits what two elements cause together equally between them, and would add up to the first part if second order were exact.", "Orbital moments are means over a site's atoms, projected on orthogonalised (Löwdin) atomic orbitals, in second variation, and positive where parallel to the atom's spin.", "The dipolar part is summed over the spin density of the run without spin–orbit coupling. It leaves out each atom's field on itself, taking an atom to be all the points that lie nearest to it. With touching spheres as the atoms, it would be −0.001 meV per magnetic atom, in place of −0.002.", "In its projected form, r²SCAN sees the spin density only along the direction that is being tested, so a tilt of the spins away from that direction has no exchange field. Symmetry lets the spins cant when they lie along some of these directions. The projected form leaves out the energy of that canting, which can exceed the whole anisotropy, and reverse its sign.", "The finest k-mesh has 3,456 points. The directions' energies are summed on it by tetrahedra, which have no smearing but converge more slowly with the k-mesh. The density, the spin and orbital moments and the elements' shares have a Gaussian smearing of 0.1 eV. The PAW data and the cutoff, of 561 eV, are the defaults of the DFT code.", "The remaining notes are on the crystal's structure and ground state.", "In its magnetic order, a distortion strains the crystal by up to 1.3% and shifts atoms by up to 0.04 Å, which is averaged out in the structure that is given."]}, "run_times": {"this_property": ["r²SCAN single point (24 atoms, 128 k-points, spin-polarised): 44 s on 16 vCPUs (Intel Xeon).", "NumPy and SciPy, dipolar sum over the spin density: 7 s on 16 vCPUs (Intel Xeon).", "r²SCAN single point with force-theorem magnetic anisotropy, continued from the converged state, 2 runs (24 atoms, 128 k-points, spin-polarised): 9.0 min (1,024-point k-mesh for the non-self-consistent bands) and 22 min (3,456-point k-mesh for the non-self-consistent bands) on 16 vCPUs (Intel Xeon).", "Together these used 8.6 vCPU-hours."]}}